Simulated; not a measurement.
{"fragment": "cyclo[CCCH2CHCCCH2CH]", "formula": "C8H6", "face": "Ir(111)", "about": "Part of a network of reactions for the thermal atomic layer deposition of Ir on itself. The slab was cut from the crystal at rev-vdW-DF2's lattice (a = 3.859 Å), and is 11.1 Å thick, with its lowest 67% of atoms held. In rev-vdW-DF2's tests of this slab with Cl, CO and an adatom, a finer k-mesh than the energies' moved an energy of adsorption by up to 0.02 eV (1.0%), a wider cell (where the site was the same) by 0.05 eV (2.3%), and more held layers by 0.06 eV (2.9%), where the percentages are of those energies' mean size.", "method": "Plane-wave PAW DFT. rev-vdW-DF2 made the structures and vibrations, from starts that learned potentials proposed, and r²SCAN+rVV10, optB88-vdW and RPBE are single points on those structures. optB88-vdW is close kin to rev-vdW-DF2, so their agreement shows little, and RPBE has no dispersion, so it binds large fragments too weakly. A star marks what is adsorbed. Each fragment is alone in its cell on a clean face, where a film that grows is crowded and rough. Energies are electronic, with no zero-point energy unless they say so. The slab is Ir96, with its lowest 64 atoms held, in a cell of 1.03 nm² by 27.5 Å, with a dipole correction. Its k-mesh is 2×2 shifted for structures and 3×3 shifted for energies, which are extrapolated from a Gaussian smearing of 0.2 eV. Each energy had a search for lower electronic states. rev-vdW-DF2's also tested for a magnet, and the other methods have spin only where it found one. Free molecules and solids were relaxed in rev-vdW-DF2 too, in cells and meshes of their own, and each method has one cutoff for them and the slab. Atoms count as bonded within 1.22 times the sum of their covalent radii plus 0.1 Å, and hollows of different stacking aren't told apart. Wavenumbers are with the slab held still, so by the reduced mass the stretch of a bond to one of its atoms is too low, by up to about half where that atom is much the lighter.", "search": "The learned potential PET-MAD relaxed 112 starts, which were made by docking it at random sites. It then tried 96 changes to the lowest. Another learned potential relaxed 144 more starts. DFT relaxed 2 of the proposed structures.", "known_errors": ["Against 9 binding energies of H, O and small molecules on Ru, Rh and Ir, derived from measurements, the mean absolute error was 0.33 eV (29% of the mean size) in rev-vdW-DF2, 0.49 (43%) in r²SCAN+rVV10, 0.33 (29%) in optB88-vdW and 0.29 (25%) in RPBE. In rev-vdW-DF2, all of them were too strong. RPBE's error is mostly that of NH₃ and two alkanes, which it binds too weakly or not at all. In rev-vdW-DF2, 7 differences between them of over 0.2 eV (0.61 on average) were 25% off, and 100% had the right sign. So rev-vdW-DF2 missed our pass mark (0.2 eV and 25%, with differences under 50% off and 85% right in sign). Trends between faces are barely tested. No measured case had a halogen, a precursor or a large ligand, or was on Mo or a compound.", "A random 75 early fragments were searched again, about three times as hard and from another seed. In rev-vdW-DF2 that found a state over 0.1 eV lower (3% of a mean formation energy) in 6 of them, by at most 0.8 eV. The larger ones among them had had about 50 to 65 starts on PET-MAD, where later ones have 112."], "first_starts_that_became_something_else_on_PET-MAD": {"cyclo[CCCCH2CCCHCH2]* + H*": 8}, "formation_energy_eV": {"reaction": "8 CH4(g) → cyclo[CCCH2CHCCCH2CH]* + 13 H2(g)", "rev-vdW-DF2": 7.5, "r²SCAN+rVV10": 8.32, "optB88-vdW": 7.78, "RPBE": 10.52, "range": "3.02 eV, 35% of their mean size (0.82 eV without RPBE)", "signs": "agree"}, "in_rev-vdW-DF2": {"bonded": "C to 2 Ir (×4); C to 1 Ir (×2)", "bonds_to_the_slab_Å": {"C1–Ir(s)": [2.0, 2.25], "C2–Ir(s)": [2.06, 2.21], "C6–Ir(s)": [2.19], "C8–Ir(s)": [2.0, 2.23], "C9–Ir(s)": [2.05, 2.23], "C13–Ir(s)": [2.2]}, "own_bonds_Å": {"C1–C2": 1.43, "C2–C3": 1.52, "C3–C6": 1.53, "C6–C8": 1.49, "C8–C9": 1.43, "C9–C10": 1.52, "C1–C13": 1.49, "C10–C13": 1.53}, "bader_charge_e": -0.63, "bader_charges_e": {"C1": -0.22, "C2": -0.19, "C3": 0.06, "C6": -0.06, "C8": -0.21, "C9": -0.18, "C10": 0.06, "C13": -0.06}, "work_function_eV": {"clean": 5.75, "with_it": 4.6}, "d_band_centre_of_the_bonded_atoms_when_clean_eV": -2.13, "largest_move_of_a_slab_atom_Å": 0.18, "wavenumbers_cm-1": "208 239 243 307 314 344 403 425 439 442 465 509 616 665 694 754 826 833 875 883 917 949 952 982 1032 1061 1105 1130 1184 1191 1253 1267 1312 1322 1405 1432 2903 2915 2988 2989 2994 2996", "poses_and_their_eV_above_it_on_the_structures_mesh": [["C to 2 Ir (×4); C to 1 Ir (×2)", 0.0], ["C to 1 Ir (×4); C to 2 Ir (×2)", 1.3]], "structure_Å": "C1 0.00 0.00 1.63; C2 0.67 1.26 1.72; C3 1.66 1.73 2.77; H4 1.47 2.79 3.01; H5 1.57 1.16 3.71; C6 3.05 1.58 2.14; H7 3.88 1.99 2.73; C8 3.28 0.21 1.62; C9 2.63 -1.05 1.72; C10 1.64 -1.52 2.78; H11 1.74 -0.94 3.71; H12 1.83 -2.58 3.02; C13 0.25 -1.37 2.16; H14 -0.58 -1.79 2.74; Ir(s) -1.18 0.08 0.01; Ir(s) 1.64 0.12 0.10; Ir(s) 0.24 2.47 0.11; Ir(s) 3.08 2.50 0.15; Ir(s) 4.48 0.09 0.02; Ir(s) 3.05 -2.27 0.13; Ir(s) 0.22 -2.29 0.16"}, "run_times": ["a search for a fragment's poses with the learned potential PET-MAD (110 atoms): 744 s on 16 vCPUs (AMD EPYC).", "relaxations with a learned potential, and not DFT (110 atoms): 15 s on one shared H100.", "rev-vdW-DF2 relaxation of a slab, 3 runs (96 to 110 atoms): 58 to 206 s each on 16 vCPUs (AMD EPYC).", "rev-vdW-DF2 single point on a slab, with a search for lower electronic states, 3 runs (96 to 110 atoms): 30 to 579 s each on 16 vCPUs (AMD EPYC).", "r²SCAN+rVV10 single point on a slab, with a search for lower electronic states, 2 runs (96 to 110 atoms): 206 to 300 s each on 16 vCPUs (AMD EPYC).", "optB88-vdW single point on a slab, with a search for lower electronic states, 2 runs (96 to 110 atoms): 52 to 118 s each on 16 vCPUs (AMD EPYC).", "RPBE single point on a slab, with a search for lower electronic states, 2 runs (96 to 110 atoms): 39 to 89 s each on 16 vCPUs (AMD EPYC).", "rev-vdW-DF2 force constants of an adsorbate by finite differences in the DFT code, 3 runs (110 atoms): 733 to 1,090 s each on 16 vCPUs (AMD EPYC)."]}